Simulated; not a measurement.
{"material": "amorphous Ti₀.₇Ga₀.₃O₁.₈₅ on Ge", "family": "amorphous insulators on silicon, germanium and other cubic channels", "design": {"channel": "Ge", "host": "Ti", "guest": "Ga", "share": 0.3, "nitrogen": 0}, "what": "one periodic stack of amorphous Ti₀.₇Ga₀.₃O₁.₈₅ and Ge(001), with two interfaces", "formula": "Ga14Ti33Ge88O103", "method": "A stack is periodic, with two abrupt interfaces on Ge(001), and has no native oxide, interlayer, hydrogen or fixed charge. The insulator has just enough extra anions to take the electrons of the faces' cut bonds. The insulator was melted and quenched between the faces by the learned potential PET-MAD, with every mass set to 25 u, under restraints that keep the channel whole, its back bonds free of anions, the anions apart and the film unpolarised. Then r²SCAN relaxed it for up to about eight steps at one k-point, with the channel's inner planes held, and lined up the two sides by the potentials at their atoms. The insulator's edges are medians over 6 cells of the glass alone, which PET-MAD quenched and r²SCAN relaxed. They are from PBE0 with 1/ε∞ of exact exchange, in one snapshot of PET-MAD's zero-point and 300 K vibrations. The channel's edges are HSE06's at r²SCAN's lattice, with the valence edge raised as spin–orbit coupling raises r²SCAN's. The code is our DFT code, but for the channel's lattice and spin–orbit shift and the glass's ε∞, which are VASP's.", "check_against_measurements": {"summary": "This method failed its check, against internal photoemission from one group on 12 channels and photoemission from seven groups on silicon. Between channels, a change in the insulator's conduction edge over the channel's valence edge was 0.68 eV off (root mean square), where 0.5 was allowed and predicting no change gives 0.70. A change of insulator was 0.69 eV off for electrons, against 0.64, and 0.87 for holes, against 0.92. Without silica, both were about twice as far off as predicting no change. Against internal photoemission, the conduction edges of insulators other than silica lay 0.5 eV too low on silicon, on average, and 0.5 eV too high on germanium. Barriers for holes were 0.7 eV too high on average, and Al₂O₃'s and HfO₂'s on silicon 0.9 to 2.3 eV too high. Nine of the alloy channels weren't compared, SiGe among them. The channel's gap, which the barrier for electrons subtracts, is unchecked, as are the density, the permittivity and the bonds.", "properties": {}}, "caveats": ["The potential feels no long-range field, and it sets where the ions near the interface end up, and so the interface's dipole. Melting eight pairs again in r²SCAN moved their mean barriers by up to 0.7 eV, and the standard errors leave that out.", "A stack has a gap if r²SCAN gives it over 0.3 eV at its one k-point. The others are averaged in, and the mean is unsound if they are the majority.", "By our own rule, a cell is partly crystallised if its cations' strongest Bragg peak is over half a perfect crystal's. Glassy ones have 0.15 to 0.4 of it, and some lie between.", "The hybrid's gaps of these glasses can miss those of real films by about 2 eV either way. Silica's is 9.9 eV against a measured 8.9 (Afanas'ev and Stesmans, 2000)."], "this_stack": {"electron_barrier_ev": 1.11, "hole_barrier_ev": 3.292, "r2scan_gap_at_one_k_point_ev": 0.892}, "mean_of_all_stacks": {"electron_barrier_ev": 1.194, "hole_barrier_ev": 3.208, "percent_with_a_gap": 100.0}, "partly_crystallised": false, "strongest_bragg_peak_of_the_cations": 0.194, "mean_atom_of_the_channel_faces": {"bonds_to_insulator_anions": 2.0, "bonds_to_insulator_cations": 0.0, "bonds_along_the_face": 0.0, "share_with_under_four_bonds": 0.0}, "largest_force_left_ev_angstrom": 0.263, "quench_ps": 14.4, "structure_from_learned_potential": {"lattice_angstrom": [[11.361, 0.0, 0.0], [0.0, 11.361, 0.0], [0.0, 0.0, 32.454]], "sites_fractional": [["Ge", 0.0668, 0.0007, 0.4442], ["Ge", 0.2233, 0.2601, 0.4332], ["Ge", 0.001, 0.521, 0.4384], ["Ge", 0.2342, 0.7034, 0.4414], ["Ge", 0.4999, 0.0356, 0.4341], ["Ge", 0.7497, 0.2022, 0.4431], ["Ge", 0.5431, 0.5234, 0.4359], ["Ge", 0.7409, 0.7524, 0.4311], ["Ge", 0.108, 0.3873, 0.3909], ["Ge", 0.3699, 0.1478, 0.3913], ["Ge", 0.1472, 0.8608, 0.3947], ["Ge", 0.3785, 0.6104, 0.3952], ["Ge", 0.6498, 0.3667, 0.3988], ["Ge", 0.8904, 0.098, 0.3984], ["Ge", 0.6126, 0.8855, 0.3932], ["Ge", 0.8808, 0.6365, 0.3915], ["Ge", 0.9931, 0.2441, 0.3518], ["Ge", 0.2554, 0.0035, 0.3506], ["Ge", 0.0069, 0.7575, 0.3498], ["Ge", 0.2488, 0.4981, 0.3498], ["Ge", 0.5098, 0.2609, 0.3512], ["Ge", 0.7499, 0.9993, 0.3509], ["Ge", 0.4946, 0.7485, 0.3516], ["Ge", 0.7562, 0.5017, 0.3513], ["Ge", 0.125, 0.125, 0.3063], ["Ge", 0.375, 0.375, 0.3063], ["Ge", 0.125, 0.625, 0.3063], ["Ge", 0.375, 0.875, 0.3063], ["Ge", 0.625, 0.125, 0.3063], ["Ge", 0.875, 0.375, 0.3063], ["Ge", 0.625, 0.625, 0.3063], ["Ge", 0.875, 0.875, 0.3063], ["Ge", 0.0, 0.0, 0.2625], ["Ge", 0.25, 0.25, 0.2625], ["Ge", 0.0, 0.5, 0.2625], ["Ge", 0.25, 0.75, 0.2625], ["Ge", 0.5, 0.0, 0.2625], ["Ge", 0.75, 0.25, 0.2625], ["Ge", 0.5, 0.5, 0.2625], ["Ge", 0.75, 0.75, 0.2625], ["Ge", 0.125, 0.375, 0.2188], ["Ge", 0.375, 0.125, 0.2188], ["Ge", 0.125, 0.875, 0.2188], ["Ge", 0.375, 0.625, 0.2188], ["Ge", 0.625, 0.375, 0.2188], ["Ge", 0.875, 0.125, 0.2188], ["Ge", 0.625, 0.875, 0.2188], ["Ge", 0.875, 0.625, 0.2188], ["Ge", 0.0, 0.25, 0.175], ["Ge", 0.25, 0.0, 0.175], ["Ge", 0.0, 0.75, 0.175], ["Ge", 0.25, 0.5, 0.175], ["Ge", 0.5, 0.25, 0.175], ["Ge", 0.75, 0.0, 0.175], ["Ge", 0.5, 0.75, 0.175], ["Ge", 0.75, 0.5, 0.175], ["Ge", 0.125, 0.125, 0.1313], ["Ge", 0.375, 0.375, 0.1313], ["Ge", 0.125, 0.625, 0.1313], ["Ge", 0.375, 0.875, 0.1313], ["Ge", 0.625, 0.125, 0.1313], ["Ge", 0.875, 0.375, 0.1313], ["Ge", 0.625, 0.625, 0.1313], ["Ge", 0.875, 0.875, 0.1313], ["Ge", 0.0037, 0.0016, 0.0847], ["Ge", 0.251, 0.2479, 0.0858], ["Ge", 0.006, 0.4996, 0.0859], ["Ge", 0.2506, 0.7475, 0.0865], ["Ge", 0.5031, 0.0036, 0.0863], ["Ge", 0.7576, 0.2408, 0.086], ["Ge", 0.4989, 0.5033, 0.0869], ["Ge", 0.7541, 0.7471, 0.0875], ["Ge", 0.1332, 0.3764, 0.0406], ["Ge", 0.3806, 0.1297, 0.0412], ["Ge", 0.1316, 0.8742, 0.0423], ["Ge", 0.379, 0.6313, 0.0408], ["Ge", 0.6288, 0.3728, 0.0484], ["Ge", 0.8887, 0.1271, 0.0363], ["Ge", 0.6351, 0.8771, 0.0452], ["Ge", 0.8888, 0.6338, 0.0432], ["Ge", 0.9909, 0.2869, 0.9908], ["Ge", 0.2772, 0.9793, 0.0005], ["Ge", 0.9996, 0.767, 0.9942], ["Ge", 0.2754, 0.4861, 0.9966], ["Ge", 0.4913, 0.2805, 0.0006], ["Ge", 0.7832, 0.9662, 0.9991], ["Ge", 0.4924, 0.7796, 0.0005], ["Ge", 0.7705, 0.4856, 0.0096], ["Ti", 0.0971, 0.431, 0.8203], ["Ti", 0.4985, 0.1606, 0.8487], ["Ti", 0.8006, 0.6188, 0.5925], ["O", 0.3869, 0.881, 0.9819], ["Ga", 0.8992, 0.4282, 0.6607], ["O", 0.8756, 0.3901, 0.9885], ["O", 0.3117, 0.7684, 0.6905], ["O", 0.4307, 0.61, 0.8177], ["O", 0.694, 0.0238, 0.7988], ["O", 0.4638, 0.075, 0.7997], ["Ti", 0.924, 0.2758, 0.8911], ["O", 0.2614, 0.7285, 0.872], ["Ti", 0.9089, 0.3265, 0.761], ["O", 0.9112, 0.0121, 0.5678], ["O", 0.9326, 0.3799, 0.7119], ["O", 0.4317, 0.4793, 0.6367], ["O", 0.5631, 0.974, 0.7323], ["Ti", 0.0953, 0.165, 0.8262], ["O", 0.8502, 0.1612, 0.7509], ["Ti", 0.5459, 0.912, 0.7932], ["O", 0.0357, 0.786, 0.871], ["O", 0.4941, 0.32, 0.8443], ["O", 0.968, 0.4838, 0.7935], ["O", 0.1058, 0.3039, 0.8631], ["O", 0.7931, 0.806, 0.4795], ["Ti", 0.4092, 0.8909, 0.712], ["O", 0.7013, 0.3844, 0.5327], ["O", 0.0463, 0.2813, 0.7895], ["O", 0.6254, 0.4417, 0.6912], ["Ga", 0.59, 0.422, 0.6358], ["O", 0.2302, 0.4357, 0.7934], ["O", 0.7883, 0.7955, 0.5811], ["O", 0.1294, 0.9472, 0.4902], ["Ti", 0.5944, 0.2635, 0.5641], ["Ga", 0.8462, 0.928, 0.6102], ["O", 0.4182, 0.0085, 0.4802], ["O", 0.6576, 0.187, 0.6935], ["O", 0.4931, 0.4788, 0.7605], ["O", 0.2254, 0.8876, 0.8103], ["O", 0.5617, 0.7407, 0.9546], ["O", 0.9009, 0.7183, 0.7282], ["Ti", 0.6727, 0.1451, 0.9279], ["O", 0.6531, 0.5308, 0.8305], ["Ga", 0.3349, 0.5321, 0.768], ["O", 0.7741, 0.9804, 0.7149], ["O", 0.9643, 0.6867, 0.6159], ["O", 0.8691, 0.8867, 0.7854], ["Ti", 0.8095, 0.7495, 0.7747], ["O", 0.7833, 0.3421, 0.6377], ["O", 0.2232, 0.1465, 0.5382], ["O", 0.901, 0.4627, 0.4737], ["O", 0.2964, 0.5426, 0.7102], ["O", 0.8872, 0.1431, 0.6595], ["O", 0.0611, 0.0747, 0.7227], ["O", 0.7116, 0.002, 0.6335], ["O", 0.5346, 0.5376, 0.9013], ["Ti", 0.6448, 0.6306, 0.9267], ["O", 0.6909, 0.9802, 0.5314], ["O", 0.3627, 0.9155, 0.549], ["O", 0.4003, 0.3978, 0.9841], ["Ti", 0.3586, 0.4989, 0.5847], ["Ti", 0.0944, 0.5996, 0.6316], ["O", 0.6363, 0.1231, 0.8746], ["O", 0.8869, 0.8657, 0.9769], ["O", 0.8393, 0.9279, 0.8642], ["O", 0.771, 0.6928, 0.9014], ["Ga", 0.1119, 0.9172, 0.8494], ["O", 0.3198, 0.4459, 0.8762], ["Ti", 0.4663, 0.4752, 0.8574], ["Ti", 0.594, 0.511, 0.537], ["O", 0.2079, 0.024, 0.9558], ["O", 0.5626, 0.2289, 0.9562], ["Ti", 0.6708, 0.6084, 0.6926], ["Ti", 0.8492, 0.0181, 0.8211], ["Ga", 0.399, 0.7619, 0.5294], ["O", 0.8631, 0.4081, 0.8684], ["O", 0.8178, 0.1968, 0.4928], ["O", 0.854, 0.6683, 0.8213], ["O", 0.0785, 0.6667, 0.6831], ["O", 0.0126, 0.3107, 0.5347], ["Ti", 0.912, 0.7361, 0.6746], ["Ti", 0.1365, 0.6672, 0.8987], ["Ti", 0.2012, 0.3871, 0.9078], ["Ti", 0.369, 0.6119, 0.6693], ["O", 0.6146, 0.2385, 0.7693], ["O", 0.237, 0.3307, 0.481], ["Ga", 0.3606, 0.1384, 0.7614], ["Ti", 0.5468, 0.3394, 0.7345], ["O", 0.2599, 0.6084, 0.62], ["Ti", 0.148, 0.9868, 0.7582], ["Ga", 0.8785, 0.3987, 0.5252], ["O", 0.9205, 0.1622, 0.8483], ["Ga", 0.8699, 0.7692, 0.8684], ["O", 0.2435, 0.4085, 0.5654], ["O", 0.4624, 0.857, 0.8371], ["O", 0.1095, 0.8521, 0.7371], ["O", 0.3058, 0.01, 0.7291], ["O", 0.0306, 0.2996, 0.9372], ["Ti", 0.7324, 0.1916, 0.6435], ["O", 0.6561, 0.5394, 0.6031], ["Ti", 0.692, 0.1102, 0.7467], ["O", 0.5178, 0.4942, 0.4882], ["Ti", 0.8097, 0.4927, 0.8242], ["O", 0.5768, 0.2647, 0.621], ["Ti", 0.9188, 0.0451, 0.6995], ["O", 0.6185, 0.1207, 0.4547], ["O", 0.263, 0.262, 0.929], ["O", 0.6356, 0.6455, 0.4455], ["O", 0.0981, 0.5336, 0.8715], ["Ti", 0.6527, 0.9189, 0.6785], ["O", 0.3955, 0.1044, 0.8835], ["O", 0.2218, 0.135, 0.792], ["O", 0.4102, 0.2623, 0.7302], ["O", 0.1448, 0.061, 0.8739], ["O", 0.0688, 0.712, 0.9498], ["O", 0.4916, 0.4009, 0.5638], ["O", 0.6994, 0.5356, 0.9657], ["O", 0.3059, 0.7531, 0.4848], ["O", 0.6985, 0.6161, 0.7465], ["Ti", 0.1708, 0.294, 0.5318], ["Ga", 0.5144, 0.9884, 0.5282], ["Ti", 0.8056, 0.0926, 0.5387], ["O", 0.7762, 0.3862, 0.7839], ["O", 0.5171, 0.1437, 0.5447], ["O", 0.0414, 0.4568, 0.6361], ["O", 0.1154, 0.6129, 0.4595], ["O", 0.4986, 0.8964, 0.6648], ["O", 0.5204, 0.6521, 0.6838], ["Ga", 0.186, 0.7155, 0.7249], ["O", 0.9303, 0.8984, 0.6597], ["O", 0.8835, 0.517, 0.5657], ["Ga", 0.5801, 0.6141, 0.7891], ["O", 0.248, 0.6725, 0.7753], ["O", 0.7418, 0.1849, 0.5776], ["Ga", 0.2604, 0.0048, 0.5163], ["O", 0.5508, 0.8211, 0.5199], ["O", 0.2095, 0.5129, 0.9474], ["Ti", 0.3343, 0.7693, 0.8201], ["O", 0.1208, 0.146, 0.4436], ["O", 0.7262, 0.7719, 0.6744], ["O", 0.8204, 0.5805, 0.6595], ["O", 0.4301, 0.8192, 0.7633], ["Ga", 0.2592, 0.1072, 0.9121], ["O", 0.7005, 0.6397, 0.5366], ["O", 0.6468, 0.7781, 0.792], ["O", 0.43, 0.6209, 0.555], ["O", 0.8127, 0.2205, 0.9249], ["O", 0.7025, 0.0109, 0.9556], ["Ti", 0.7121, 0.8023, 0.5279], ["O", 0.0323, 0.0129, 0.807]]}, "structure_after_r2scan": {"lattice_angstrom": [[11.361, 0.0, 0.0], [0.0, 11.361, 0.0], [0.0, 0.0, 32.454]], "sites_fractional": [["Ge", 0.0473, 0.0026, 0.4428], ["Ge", 0.2367, 0.2384, 0.4377], ["Ge", 0.9996, 0.5111, 0.4327], ["Ge", 0.2177, 0.7033, 0.4369], ["Ge", 0.518, 0.0308, 0.4333], ["Ge", 0.7429, 0.2214, 0.443], ["Ge", 0.5194, 0.5221, 0.4319], ["Ge", 0.7274, 0.7375, 0.4321], ["Ge", 0.1172, 0.3685, 0.3942], ["Ge", 0.3803, 0.1396, 0.3921], ["Ge", 0.1335, 0.8637, 0.3943], ["Ge", 0.3682, 0.6171, 0.3919], ["Ge", 0.6369, 0.3706, 0.3981], ["Ge", 0.8871, 0.1144, 0.4003], ["Ge", 0.619, 0.8804, 0.3923], ["Ge", 0.8759, 0.6332, 0.391], ["Ge", 0.9955, 0.2441, 0.3507], ["Ge", 0.2543, 0.0013, 0.3512], ["Ge", 0.0016, 0.7555, 0.3486], ["Ge", 0.2449, 0.4918, 0.3495], ["Ge", 0.5072, 0.2585, 0.3496], ["Ge", 0.7542, 0.0007, 0.3514], ["Ge", 0.4949, 0.7497, 0.35], ["Ge", 0.7517, 0.4997, 0.3506], ["Ge", 0.125, 0.125, 0.3063], ["Ge", 0.375, 0.375, 0.3063], ["Ge", 0.125, 0.625, 0.3063], ["Ge", 0.375, 0.875, 0.3063], ["Ge", 0.625, 0.125, 0.3063], ["Ge", 0.875, 0.375, 0.3063], ["Ge", 0.625, 0.625, 0.3063], ["Ge", 0.875, 0.875, 0.3063], ["Ge", 0.0, 0.0, 0.2625], ["Ge", 0.25, 0.25, 0.2625], ["Ge", 0.0, 0.5, 0.2625], ["Ge", 0.25, 0.75, 0.2625], ["Ge", 0.5, 0.0, 0.2625], ["Ge", 0.75, 0.25, 0.2625], ["Ge", 0.5, 0.5, 0.2625], ["Ge", 0.75, 0.75, 0.2625], ["Ge", 0.125, 0.375, 0.2188], ["Ge", 0.375, 0.125, 0.2188], ["Ge", 0.125, 0.875, 0.2188], ["Ge", 0.375, 0.625, 0.2188], ["Ge", 0.625, 0.375, 0.2188], ["Ge", 0.875, 0.125, 0.2188], ["Ge", 0.625, 0.875, 0.2188], ["Ge", 0.875, 0.625, 0.2188], ["Ge", 0.0, 0.25, 0.175], ["Ge", 0.25, 0.0, 0.175], ["Ge", 0.0, 0.75, 0.175], ["Ge", 0.25, 0.5, 0.175], ["Ge", 0.5, 0.25, 0.175], ["Ge", 0.75, 0.0, 0.175], ["Ge", 0.5, 0.75, 0.175], ["Ge", 0.75, 0.5, 0.175], ["Ge", 0.125, 0.125, 0.1313], ["Ge", 0.375, 0.375, 0.1313], ["Ge", 0.125, 0.625, 0.1313], ["Ge", 0.375, 0.875, 0.1313], ["Ge", 0.625, 0.125, 0.1313], ["Ge", 0.875, 0.375, 0.1313], ["Ge", 0.625, 0.625, 0.1313], ["Ge", 0.875, 0.875, 0.1313], ["Ge", 0.0023, 0.0016, 0.0866], ["Ge", 0.2453, 0.2507, 0.0869], ["Ge", 0.0072, 0.4973, 0.0867], ["Ge", 0.2497, 0.748, 0.0872], ["Ge", 0.5031, 0.0003, 0.0871], ["Ge", 0.7525, 0.2432, 0.088], ["Ge", 0.4978, 0.5034, 0.087], ["Ge", 0.7518, 0.747, 0.088], ["Ge", 0.1243, 0.3718, 0.0383], ["Ge", 0.3729, 0.1263, 0.0454], ["Ge", 0.1285, 0.8754, 0.0438], ["Ge", 0.3728, 0.6284, 0.0409], ["Ge", 0.6245, 0.3696, 0.0478], ["Ge", 0.8775, 0.1238, 0.0408], ["Ge", 0.6263, 0.8689, 0.0439], ["Ge", 0.8883, 0.6309, 0.0454], ["Ge", 0.9677, 0.2758, 0.9946], ["Ge", 0.2689, 0.9851, 0.0022], ["Ge", 0.9932, 0.7692, 0.998], ["Ge", 0.2704, 0.483, 0.9969], ["Ge", 0.4775, 0.2724, 0.0048], ["Ge", 0.7775, 0.9655, 0.0029], ["Ge", 0.4774, 0.7769, 0.9987], ["Ge", 0.7695, 0.485, 0.0124], ["Ti", 0.0622, 0.444, 0.8251], ["Ti", 0.4633, 0.1454, 0.8524], ["Ti", 0.7666, 0.5964, 0.582], ["O", 0.3772, 0.8868, 0.9829], ["Ga", 0.8438, 0.4243, 0.6753], ["O", 0.8647, 0.3912, 0.9843], ["O", 0.2613, 0.7697, 0.6931], ["O", 0.3914, 0.6528, 0.8148], ["O", 0.6518, 0.0457, 0.8048], ["O", 0.4311, 0.0953, 0.7975], ["Ti", 0.8779, 0.2804, 0.8995], ["O", 0.2299, 0.7586, 0.8725], ["Ti", 0.8538, 0.3252, 0.7774], ["O", 0.8635, 0.018, 0.5646], ["O", 0.8541, 0.372, 0.727], ["O", 0.4088, 0.4962, 0.6378], ["O", 0.5622, 0.9771, 0.7382], ["Ti", 0.0672, 0.184, 0.8313], ["O", 0.8115, 0.1636, 0.7736], ["Ti", 0.5161, 0.9331, 0.7945], ["O", 0.0022, 0.8005, 0.8733], ["O", 0.5218, 0.2959, 0.8532], ["O", 0.9232, 0.5017, 0.803], ["O", 0.1011, 0.3185, 0.8651], ["O", 0.7563, 0.7952, 0.4824], ["Ti", 0.3574, 0.8906, 0.7116], ["O", 0.6182, 0.3734, 0.5285], ["O", 0.0082, 0.2991, 0.7956], ["O", 0.568, 0.4616, 0.698], ["Ga", 0.5665, 0.4229, 0.6418], ["O", 0.1895, 0.4572, 0.7968], ["O", 0.7594, 0.7825, 0.5761], ["O", 0.054, 0.9465, 0.4938], ["Ti", 0.5374, 0.2672, 0.5653], ["Ga", 0.8104, 0.9154, 0.6048], ["O", 0.4272, 0.9915, 0.4739], ["O", 0.6237, 0.1268, 0.6853], ["O", 0.4589, 0.4678, 0.7823], ["O", 0.1761, 0.905, 0.808], ["O", 0.5251, 0.7286, 0.95], ["O", 0.8661, 0.738, 0.7338], ["Ti", 0.6323, 0.1263, 0.9297], ["O", 0.6187, 0.5597, 0.8404], ["Ga", 0.3028, 0.5552, 0.7769], ["O", 0.7754, 0.9982, 0.715], ["O", 0.9073, 0.6466, 0.6182], ["O", 0.8276, 0.9076, 0.7894], ["Ti", 0.7727, 0.7684, 0.7798], ["O", 0.732, 0.3374, 0.6494], ["O", 0.1851, 0.1402, 0.548], ["O", 0.888, 0.4549, 0.4649], ["O", 0.303, 0.5346, 0.7186], ["O", 0.8549, 0.1349, 0.6536], ["O", 0.0131, 0.0981, 0.7235], ["O", 0.6806, 0.9903, 0.6282], ["O", 0.5453, 0.4921, 0.9104], ["Ti", 0.6283, 0.6215, 0.9301], ["O", 0.65, 0.9759, 0.5309], ["O", 0.3076, 0.9231, 0.5428], ["O", 0.3942, 0.3923, 0.9867], ["Ti", 0.3125, 0.5067, 0.5896], ["Ti", 0.0433, 0.5791, 0.6394], ["O", 0.5705, 0.0664, 0.8835], ["O", 0.8819, 0.8676, 0.9806], ["O", 0.8118, 0.9504, 0.868], ["O", 0.7522, 0.6919, 0.905], ["Ga", 0.0722, 0.9341, 0.8504], ["O", 0.3344, 0.4446, 0.8716], ["Ti", 0.4931, 0.4486, 0.8609], ["Ti", 0.5293, 0.5034, 0.5307], ["O", 0.1924, 0.0353, 0.9595], ["O", 0.5203, 0.1964, 0.9601], ["Ti", 0.6248, 0.6301, 0.6991], ["Ti", 0.8147, 0.0422, 0.823], ["Ga", 0.3489, 0.7661, 0.5284], ["O", 0.8559, 0.4348, 0.8808], ["O", 0.7986, 0.2301, 0.4966], ["O", 0.8199, 0.6916, 0.8262], ["O", 0.0317, 0.6646, 0.6873], ["O", 0.0195, 0.3109, 0.5228], ["Ti", 0.8579, 0.7282, 0.6797], ["Ti", 0.1104, 0.6905, 0.8988], ["Ti", 0.2093, 0.4155, 0.9037], ["Ti", 0.3363, 0.6113, 0.6743], ["O", 0.6016, 0.2568, 0.7537], ["O", 0.2585, 0.3084, 0.4854], ["Ga", 0.3192, 0.1488, 0.7612], ["Ti", 0.4937, 0.3674, 0.7406], ["O", 0.21, 0.5942, 0.6293], ["Ti", 0.0999, 0.01, 0.7585], ["Ga", 0.8779, 0.377, 0.5137], ["O", 0.8916, 0.1837, 0.8542], ["Ga", 0.8334, 0.7924, 0.8736], ["O", 0.202, 0.4065, 0.5726], ["O", 0.4161, 0.8925, 0.8372], ["O", 0.06, 0.8795, 0.7315], ["O", 0.2642, 0.019, 0.7295], ["O", 0.9815, 0.2382, 0.9417], ["Ti", 0.7, 0.1789, 0.6392], ["O", 0.6498, 0.5373, 0.6123], ["Ti", 0.6699, 0.113, 0.7487], ["O", 0.4582, 0.5012, 0.4817], ["Ti", 0.7884, 0.5114, 0.8375], ["O", 0.5376, 0.2724, 0.6225], ["Ti", 0.9089, 0.0245, 0.6884], ["O", 0.6334, 0.1165, 0.4573], ["O", 0.2215, 0.2871, 0.934], ["O", 0.62, 0.6332, 0.4466], ["O", 0.0949, 0.5435, 0.8755], ["Ti", 0.6183, 0.9494, 0.6801], ["O", 0.3345, 0.1404, 0.8802], ["O", 0.1812, 0.1473, 0.7918], ["O", 0.3674, 0.2768, 0.7332], ["O", 0.1052, 0.0735, 0.8774], ["O", 0.0599, 0.7186, 0.9521], ["O", 0.4358, 0.407, 0.5655], ["O", 0.6882, 0.5646, 0.9761], ["O", 0.2696, 0.7671, 0.4813], ["O", 0.6463, 0.64, 0.7537], ["Ti", 0.1695, 0.2907, 0.5332], ["Ga", 0.4693, 0.9869, 0.5279], ["Ti", 0.7564, 0.0951, 0.5362], ["O", 0.735, 0.3871, 0.8091], ["O", 0.4684, 0.1398, 0.5471], ["O", 0.9901, 0.4398, 0.6522], ["O", 0.1082, 0.6038, 0.4562], ["O", 0.4637, 0.9209, 0.6703], ["O", 0.4783, 0.6812, 0.6856], ["Ga", 0.1285, 0.7353, 0.7279], ["O", 0.9006, 0.8822, 0.6521], ["O", 0.8368, 0.4809, 0.5552], ["Ga", 0.5472, 0.6463, 0.8002], ["O", 0.1999, 0.6899, 0.7753], ["O", 0.6939, 0.1863, 0.5763], ["Ga", 0.1868, 0.0074, 0.5182], ["O", 0.5039, 0.8177, 0.53], ["O", 0.22, 0.5258, 0.9471], ["Ti", 0.2971, 0.7981, 0.8197], ["O", 0.165, 0.1051, 0.4562], ["O", 0.6918, 0.7845, 0.6806], ["O", 0.7798, 0.5776, 0.6815], ["O", 0.396, 0.8422, 0.7632], ["Ga", 0.2111, 0.1338, 0.9167], ["O", 0.6465, 0.6273, 0.5368], ["O", 0.6143, 0.8024, 0.8026], ["O", 0.3656, 0.6244, 0.5553], ["O", 0.7381, 0.2421, 0.9186], ["O", 0.7056, 0.014, 0.9584], ["Ti", 0.6663, 0.794, 0.5284], ["O", 0.9942, 0.0336, 0.8095]]}, "definitions": "The barrier for holes is the channel's valence edge less the insulator's, and that for electrons is the insulator's conduction edge less the channel's. By our own rule, the glass's valence edge passes over one filled level for every 20 anions, which in oxides usually puts it 0.2 to 0.7 eV under the highest, and with nitrogen can put it further. Its conduction edge passes over up to as many empty levels that are spread over fewer than ten atoms.", "run_times": ["r²SCAN and HSE06 on the channel's crystal in our DFT code (8 atoms): 44 s on 16 vCPUs (Intel Xeon).", "melt, quench and vibrations of the glass with PET-MAD, 6 runs (114 atoms): 1,503 to 3,183 s each on 4 vCPUs (AMD EPYC, Intel Xeon).", "r²SCAN relaxation of the glass in our DFT code, 6 runs (114 atoms): 190 to 636 s each on 16 vCPUs (AMD EPYC).", "levels of the glass in our DFT code, once with HSE06 and twice with dielectric-dependent PBE0, 6 runs (114 atoms): 344 to 808 s each on 16 vCPUs (AMD EPYC).", "melt and quench of the insulator on the channel with PET-MAD, 10 runs (238 atoms): 566 to 1,295 s each on 16 vCPUs (AMD EPYC, Intel Xeon).", "r²SCAN relaxation of the stack in our DFT code, 10 runs (238 atoms): 259 to 863 s each on 16 vCPUs (AMD EPYC, Intel Xeon)."]}